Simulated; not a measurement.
{"formula": "AgCuHfSe3", "space_group": "Cmcm", "property": "electric field gradients and quadrupole couplings", "method": {"name": "r²SCAN", "program": "dft", "known_error": "In our tests on 74 crystals, 83 quadrupole couplings of various elements lay typically 10% from the measured ones, and within 25% four times in five, though small ones can be far off."}, "notes": ["The gradients are for atoms at rest. Vzz is the tensor's principal value of largest size. A coupling is the size of eQVzz/h, for the isotope's tabulated quadrupole moment Q (Stone, IAEA, INDC(NDS)-0833, 2021). A site's number counts its element's sites in the structure's order.", "Spin–orbit coupling is left out, which can move the gradients at and beside Hf. In our tests it moved some heavy elements' by next to nothing, and Bi's in Bi₂Se₃ by over half.", "The remaining notes are on the crystal's structure and ground state.", "r²SCAN puts Cu's and Ag's filled d levels too high, so such a compound's gap is typically 0.6 to 1.1 eV too narrow, and can close."], "structure": {"cell": {"a": 3.771, "b": 12.986, "c": 10.145}, "sites": [["Ag", "4c", 0, 0.2295, 0.25], ["Cu", "4c", 0, 0.5352, 0.25], ["Hf", "4a", 0, 0, 0], ["Se", "4c", 0, 0.9133, 0.25], ["Se", "8f", 0, 0.3608, 0.555]], "relaxed_in": "r²SCAN", "starting_structure": "a calculated one from the Open Quantum Materials Database"}, "values": {"sites": {"Ag": {"Vzz_1e21_V_per_m2": -1.55, "asymmetry": 0.31}, "Cu": {"Vzz_1e21_V_per_m2": 0.84, "asymmetry": 0.42, "Vzz_axis": "along a", "isotope": "63Cu", "quadrupole_coupling_size_MHz": 4.44, "highest_NQR_line_MHz": 2.28}, "Hf": {"Vzz_1e21_V_per_m2": 11.7, "asymmetry": 0.25, "isotope": "177Hf", "quadrupole_coupling_size_MHz": 950, "highest_NQR_line_MHz": 202}, "Se1": {"Vzz_1e21_V_per_m2": 5.18, "asymmetry": 0.15}, "Se2": {"Vzz_1e21_V_per_m2": 7.09, "asymmetry": 0.23}}}, "ground_state": {"method": "r²SCAN", "program": "dft", "energy_above_hull_meV_per_atom": 60, "magnetic_order": "none"}, "notes_on_the_results": {"notes": ["By Löwdin's projections, Cu's d orbitals hold 9.75 electrons, and dxy + dx²−y² − (dxz + dyz)/2 − dz² is −0.03, with z along the axis of Vzz. These counts move charge from anions to cations, so they compare only between sites with like neighbours, and to about 0.03 electron. A positive imbalance makes Vzz more positive, but uneven p orbitals, which aren't counted, often outweigh it."]}, "run_times": {"this_property": ["r²SCAN single point with electric field gradients (12 atoms, 160 k-points): 33 s on 4 vCPUs (AMD EPYC).", "r²SCAN single point (12 atoms, 160 k-points): 39 s on 4 vCPUs (AMD EPYC).", "Together these used 4.8 vCPU-minutes."]}}